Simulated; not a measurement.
{"formula": "ThNBr", "space_group": "P4/nmm", "property": "refractive index and optical absorption", "method": {"name": "r²SCAN+rVV10 by independent particles, moved to HSE06's gap, without excitons, local fields, phonons or spin–orbit coupling", "program": "dft", "known_error": "In our tests on 54 crystals with direct gaps over 1.2 eV, it missed the refractive index measured below the gap by 3% on average, while Abbe numbers were about a quarter too high, and absorption near the edge was often only half the measured."}, "notes": ["The onsets share the error of HSE06's gap. In our tests on 150 semiconductors to which it gave 1 to 4 eV, HSE06 missed the measured gap by 0.3 eV on average, and was up to about 1 eV too narrow in ionic ones.", "The remaining notes are on the crystal's structure and ground state.", "The gap in r²SCAN+rVV10 is typically 20 to 30% too narrow, by our tests."], "caution": "Some of these results are doubtful; see the notes after them.", "structure": {"origin_choice": 2, "cell": {"a": 4.093, "c": 7.585}, "sites": [["Th", "2c", 0.25, 0.25, 0.1514], ["N", "2a", 0.75, 0.25, 0], ["Br", "2c", 0.25, 0.25, 0.6334]], "relaxed_in": "r²SCAN+rVV10", "starting_structure": "a calculated one from the Materials Project"}, "values": {"refractive_index_at_long_wavelengths": 2.36, "electronic_permittivity": 5.59, "refractive_index_at_589_nm": 2.44, "refractive_index_at_589_nm_by_polarisation": {"across c": 2.47, "along c": 2.4}, "birefringence_at_long_wavelengths": 0.068, "birefringence_at_589_nm": 0.071, "abbe_number": 24, "onset_of_direct_absorption_at_1_per_μm_eV": 4.68, "onset_above_band_gap_eV": 1.06, "onset_of_direct_absorption_at_10_per_μm_eV": 4.87, "direct_absorption_at_589_nm_per_μm": 0, "efficiency_of_an_ideal_solar_cell_0.5_μm_thick_by_direct_absorption_percent": 0.0}, "ground_state": {"method": "r²SCAN+rVV10", "program": "dft", "energy_above_hull_meV_per_atom": 0, "magnetic_order": "none"}, "notes_on_the_results": {"notes": ["Every transition is moved up by 0.76 eV, which makes the least direct gap 3.79 eV, as in HSE06. The band gap in HSE06 is 3.62 eV, and without phonons nothing is absorbed between the two.", "The transition across r²SCAN+rVV10's least direct gap, at Γ, is forbidden or nearly so: its Kane energy 2|p|²/m is under 0.01 eV. The first transition at that point whose mean Kane energy is 1 eV or more lies 1.05 eV higher.", "Direct absorption that is under 1 per μm, but can still matter in a thick piece, begins at the least direct gap of 3.79 eV.", "Some polarisation reaches 1 per μm at 4.45 eV, and at 4.72 eV all of them do, a spread of 0.27 eV. By axis, it is first reached at 4.72 eV across c and 4.45 eV along c.", "Up to 11 eV, the mean ε₂, smoothed, has peaks of 10 at 6.5 eV and 7.0 at 9.1 eV.", "Spin–orbit coupling, which is left out, narrows the least direct gap by 0.14 eV, and may move the onsets by as much.", "The remaining notes are on the crystal's structure and ground state.", "The crystal's strongest bonds, judged by their lengths, formed layers before its relaxation, and now form a three-dimensional network."]}, "run_times": {"this_property": ["HSE06 single point with band energies (6 atoms, 64 k-points, bands at 1 k-point): 12 s on 16 vCPUs (AMD EPYC).", "r²SCAN+rVV10 single point with independent-particle optics, 2 runs (6 atoms, 128 k-points): 7 s (1 k-point for the optics, 36 empty bands) and 45 s (49 empty bands) on 4 vCPUs (AMD EPYC).", "Together these used 6.7 vCPU-minutes."]}}